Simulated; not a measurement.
{"formula": "Fe2Rh3Zn", "space_group": "P4/mmm", "property": "magnetic moments under pressure", "method": {"name": "r²SCAN, from cells of slightly less and more volume with the shape and atoms relaxed, at 0 K", "program": "dft", "known_error": "In our tests of r²SCAN on three strongly magnetic metals, the net moment's fall with pressure was within 12% of the measured one in two of them, but three times too small in YFe₂, and in 29 crystals whose d ln m/d ln V was 1 or more, another meta-GGA found no magnetic order in half, and typically differed by a factor of two in the rest."}, "notes": ["The remaining notes are on the crystal's structure and ground state.", "r²SCAN can give a metal moments that are too large, or that the real one lacks, and can choose the wrong order."], "caution": "The crystal's structure or ground state is in some doubt; see the notes after the results.", "values": {"log_moment_slope_with_log_volume": 0.27, "hydrostatic_bulk_modulus_GPa": 208}, "structure": {"cell": {"a": 3.001, "c": 8.918}, "sites": [["Fe", "2g", 0, 0, 0.1707], ["Rh", "1c", 0.5, 0.5, 0], ["Rh", "2h", 0.5, 0.5, 0.3288], ["Zn", "1b", 0, 0, 0.5]], "relaxed_in": "r²SCAN", "starting_structure": "a calculated one from the Alexandria database"}, "ground_state": {"method": "r²SCAN", "program": "dft", "energy_above_hull_meV_per_atom": 0, "magnetic_order": "ferromagnetic"}, "notes_on_the_results": {"notes": ["With 2% less and more volume (steps of 0.02 in ln V), and the shape and atoms relaxed, in the same magnetic order, the pressure changes by +4.36 and −3.96 GPa, which is a bulk modulus of 208 GPa. Each 1% of volume changes a by 0.32% and c by 0.35%.", "The integral of the spin density's size, which is 1.67 μB per atom, changes by −0.54% when squeezed and by +0.54% when stretched, so d ln m/d ln V is 0.27. The net moment changes by −0.023 and +0.023 μB per formula unit.", "The remaining notes are on the crystal's structure and ground state.", "The ground state leaves out spin–orbit coupling, which is strong on Rh, and can change or remove the moments, and with them the order and any gap."]}, "run_times": {"this_property": ["r²SCAN relaxation in a fixed cell, 5 runs (6 atoms, 1,024 k-points, spin-polarised): from 11 s (3 steps) to 15 s (4 steps) on 16 vCPUs (AMD EPYC), summing to 62 s."]}}